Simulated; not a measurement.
{"formula": "LaC2IO6", "space_group": "C2/c", "property": "relaxed structure and formation energy", "method": {"name": "r²SCAN", "program": "dft", "known_error": "On oxides and halides in our tests, it missed measured formation enthalpies by 0.07 eV per atom and volumes by 1% on average. Its competing phases and elements may have used any of our builds. Put on one zero, their energies agreed within 0.13 meV per atom in nine of ten, but about one magnetic run in fifty ended in another state."}, "notes": ["A learned potential took the relaxation's first steps, and DFT finished it. No distortion of lower symmetry was looked for, except any that an order of spins or orbitals brings, so the crystal may be unstable against one.", "The values with spin–orbit coupling rest on a further run, with no atom moved. All the others leave it out.", "The hull is built from a list of measured and predicted phases of these elements, in the same method. Most of those were relaxed by a learned potential and then loosely by DFT, which in a few left the potential's cell as it was.", "A label such as O1 counts that element's sites, in the structure's order.", "Our list of phases has no other structure of this formula, so none was compared.", "The gap in r²SCAN is typically 20 to 30% too narrow, by our tests.", "With spin–orbit coupling a gap in r²SCAN is usually too narrow, so it needn't be nearer the real one than the gap without."], "values": {"formation_energy_eV_per_atom": -1.89, "energy_above_hull_meV_per_atom": 51, "cohesive_energy_eV_per_atom": 5.64, "band_gap_eV": 3.38, "gap_is_direct": false, "least_direct_gap_eV": 3.39, "density_g_per_cm3": 4.22, "volume_Å3_per_atom": 15.17, "magnetic_order": "none", "formation_energy_with_spin_orbit_eV_per_atom": -1.892, "band_gap_with_spin_orbit_eV": 3.21, "least_direct_gap_with_spin_orbit_eV": 3.25, "dimensions_of_bonding": 3, "is_polar": false, "nearest_neighbours_Å": {"C–O": 1.25, "I–O": 2.22, "La–O": 2.42}, "neighbours": {"La": "8 O at 2.42 to 2.68 Å", "C": "3 O (1 at 1.25, 1 at 1.29 and 1 at 1.32 Å)", "I": "2 O at 2.22 Å (172° apart)", "O1": "1 C at 1.29 Å and 2 La at 2.46 and 2.57 Å", "O2": "1 C at 1.25 Å and 1 La at 2.42 Å", "O3": "1 C at 1.32 Å, 1 I at 2.22 Å (C–O–I 124°) and 1 La at 2.68 Å"}, "lowest_mixture_of_other_formulas": [{"formula": "La2(CO3)3", "space_group": "I2_13", "share_of_atoms": 0.653, "formation_energy_eV_per_atom": -2.454, "structure_is_from": "our own calculations"}, {"formula": "CO2", "space_group": "Pa-3", "share_of_atoms": 0.18, "formation_energy_eV_per_atom": -1.365, "structure_is_from": "the Materials Project"}, {"formula": "La(IO3)3", "space_group": "Cc", "share_of_atoms": 0.087, "formation_energy_eV_per_atom": -1.065, "structure_is_from": "the Materials Project"}, {"formula": "I2", "share_of_atoms": 0.08}], "energy_above_that_mixture_meV_per_atom": 51}, "structure": {"cell": {"a": 9.714, "b": 9.405, "c": 7.98, "beta": 123.68}, "sites": [["La", "4e", 0, 0.074, 0.25], ["C", "8f", 0.2429, 0.3588, 0.2203], ["I", "4e", 0, 0.6038, 0.25], ["O", "8f", 0.1331, 0.0873, 0.6171], ["O", "8f", 0.1503, 0.2653, 0.2163], ["O", "8f", 0.2272, 0.4124, 0.0578]], "relaxed_in": "r²SCAN", "before_relaxation": {"source": "a calculated one from the Alexandria database", "space_group": "C2/c", "cell": {"a": 9.704, "b": 9.584, "c": 7.988, "beta": 123.25}, "sites": [["La", "4e", 0, 0.078, 0.25], ["C", "8f", 0.2443, 0.3595, 0.222], ["I", "4e", 0, 0.6021, 0.25], ["O", "8f", 0.1289, 0.0881, 0.6159], ["O", "8f", 0.152, 0.2664, 0.2205], ["O", "8f", 0.2264, 0.4146, 0.0583]]}}, "notes_on_the_results": {"notes": ["Through its 8 O, La shares edges with 2 La and 2 C, and corners with 4 C. Through its 3 O, C shares an edge with 1 La, and corners with 2 La. That count leaves out I.", "The formation energy is relative to double hcp La, graphite, solid I₂ and O₂ molecules.", "The relaxed crystal is itself among the listed phases, one from Alexandria.", "No moments survive from a start with parallel spins.", "The band gap is indirect, from the zone-boundary point k = (0.5, 0.5, 0) to a point near k = (0.19, 0, −0.26). The least direct gap lies at a point near k = (0.19, 0, −0.26). Here k is in the reciprocal axes of the conventional cell."]}, "run_times": {"relaxation_and_ground_state": ["The learned potential PET-MAD, first guess at the structure, which DFT may not use (20 atoms): 16 s on 4 vCPUs (AMD EPYC).", "r²SCAN single point, 2 runs (20 atoms): 6 s (24 k-points) and 21 s (32 k-points, spin-polarised) on 4 vCPUs (Intel Xeon).", "r²SCAN single point (20 atoms, 128 k-points): 9 s on 16 vCPUs (Intel Xeon).", "r²SCAN relaxation (20 atoms, 32 k-points, 8 steps): 23 s on 16 vCPUs (Intel Xeon).", "r²SCAN single point with band energies, 2 runs (20 atoms, 32 k-points): 7 s (bands at 89 k-points) and 7 s (bands at 35 k-points) on 16 vCPUs (AMD EPYC).", "r²SCAN+SOC single point with band energies, 2 runs (20 atoms, 24 k-points): 12 s (bands at 12 k-points) and 16 s (with a search for the band edges over many further k-points) on 16 vCPUs (AMD EPYC).", "Together these used 23 vCPU-minutes."]}}